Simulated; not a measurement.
{"title": "Infrared bands before and after a step. First ligand exchange, on α-cristobalite SiO₂(101) with 4.9 single silanols per nm²: HfCp(NMe₂)₃ binds at O–H and loses NMe₂ as HNMe₂", "sort": "first ligand exchange", "process": "Steps of this sort occur in a precursor's half-cycle of atomic layer deposition. These molecules and this surface are one of many combinations that were calculated for comparison, and need not be a working process.", "equation": "O–H* + HfCp(NMe₂)₃ → O–Hf(C₅H₅)(NMe₂)₂* + HNMe₂", "notation": "A star marks what is bound to the surface. Cp is cyclopentadienyl and NMe₂ is dimethylamido.", "surface": "α-cristobalite SiO₂(101) with 4.9 single silanols per nm²", "molecules": ["HfCp(NMe₂)₃, (cyclopentadienyl)tris(dimethylamido)hafnium", "HNMe₂, dimethylamine"], "series": [{"series": "on several surfaces: HfCp(NMe₂)₃ binds at X–H and loses NMe₂ as HNMe₂", "what_changes": "the surface", "here": "α-cristobalite SiO₂(101) with 4.9 single silanols per nm²"}, {"series": "on α-cristobalite SiO₂(101) with 4.9 single silanols per nm²: M(C₅H₅)(NMe₂)₃ binds at O–H and loses NMe₂ as HNMe₂", "what_changes": "the central atom M", "here": "Hf"}, {"series": "on α-cristobalite SiO₂(101) with 4.9 single silanols per nm²: a precursor of Hf binds at O–H and loses NMe₂ as HNMe₂", "what_changes": "the rest of the precursor", "here": "HfCp(NMe₂)₃"}, {"series": "on α-cristobalite SiO₂(101) with 4.9 single silanols per nm²: HfCp(NMe₂)₃ binds at O–H and loses L as HL", "what_changes": "which ligand L reacts", "here": "NMe₂"}], "method": {"structures": "The slab was cut from the bulk crystal, with two sheets of tetrahedra. Its lowest layers are held at the bulk's places, and their cut bonds are capped with H. Its top was annealed with the learned potential PET-MAD-S 1.6, and r²SCAN+rVV10 then chose among several forms. The cell has r²SCAN+rVV10's own lattice constants. A learned potential (or in a few steps a rule) proposed the step's product, and r²SCAN+rVV10 in our DFT code relaxed it and the surface before the step. Lower forms may exist. The periodic cell is 12.86 by 12.86 Å at 99°, with about 10 Å of vacuum along z. For this record each method relaxed all but the 40 held atoms again, in that same cell, by our quasi-Newton optimiser on VASP's forces, to 0.015 eV/Å unless a doubt says otherwise.", "dft": "Plane-wave PAW DFT in VASP 6.6.1, with a cutoff of 520 eV, the Γ point alone, Gaussian smearing of 0.01 eV, a dipole correction, and no spin unless a note says so. A value is r²SCAN+rVV10's unless it names another method.", "vibrations": "Each method's force constants are from central differences of its forces, at ±0.03 Å, or ±0.015 Å for an H on C, N, O, F or another H. Only the atoms whose positions are listed move: the added and the reacting groups, some other groups whose bond to H the step stretches, shortens or turns, and some of the atoms that hold them. The others are held in place, and atoms that a translation of the slab relates share their constants.", "bands": "A band gathers nearby modes with one assignment, and gives their summed intensity and their mean wavenumber, weighted by the intensities of r²SCAN+rVV10's modes. Another method's modes, and those with every moving H replaced by D, are matched by overlap, and left out where that is poor. Modes under 300 cm⁻¹ aren't given, nor the slab's own, nor most that are dark because like groups move out of phase. A band's coupling is the kinetic energy that the held neighbours would have as free masses, as a share of its own. It's stated from 4%, where the band is less sure, and the band is left out from 8%, or from 30% for a ligand's own motion. Some that are given still lie among the slab's own phonons, and would mix with them.", "assignments": "Our code makes the assignments, by each bond's share of the potential energy and the bends' kinetic energies. Shares are rough for bends, and for bonds in a ring or a bridge, so a name with a share under half is unsure too. “On” lists a group's bonded neighbours, and a dash says nothing of a bond's order. Symmetric and antisymmetric compare a bridge's bonds to like atoms, and otherwise the like bonds of the atom that is named first. A skeletal bend changes the directions of the named atom's bonds to heavy atoms. Its share is scaled down above 1100 cm⁻¹, where such motion is mostly recoil. A group is called hydrogen-bonded if its H points towards a C, N, O or F within 2.2 Å, and weakly so within 2.6 Å. Those limits are 2.3 and 2.9 Å for a heavier chalcogen or halogen, and 1.8 and 2.05 Å for a hydride. A force constant is the Cartesian one between the bond's two atoms, along the bond, and not a valence one.", "intensities": "An intensity is the usual double-harmonic one, per mole of cells, for only the named directions of the field. The normal one is from the slope of the whole cell's dipole, so it includes the slab's screening, and is that for a field in the vacuum. That slope is found from the forces in fields of ±0.1 V/Å in PBEsol, and otherwise from the displacements. The in-plane one sums both directions, from PBEsol's Born charges by perturbation theory, with no dipole correction. These are rough on so few k-points, and what their sum misses zero by is taken off the slab's own heavy atoms. ", "anharmonicity": "“With anharmonicity” is an estimate for stretches of H, which takes each bond as a Morse oscillator whose exponent is from DFT's forces at ±0.06 Å, with one exponent for all of a carbon's H. It's rough for hydrogen-bonded groups."}, "known_errors": ["Against 27 measured bands of groups on oxides and nitrides, mostly as powders or films, r²SCAN+rVV10's wavenumbers (with anharmonicity for stretches of H, and otherwise harmonic) are a median 1.5% off, or 27 cm⁻¹, with 11 too high. 25 are within 6%, and the worst is 9% off. Of 24 differences of 20 cm⁻¹ or more between like bands, 19 have the right sign, and their median error is 60%. 2 more measured bands couldn't be matched with a calculated one. 1 hadn't finished, and couldn't turn the verdict. That missed our marks, which were a median of 2.5%, nine in ten within 6%, four signs in five, and differences to 50%.", "Intensities weren't checked on surfaces. In 21 measured bands of 8 small gases, r²SCAN+rVV10's are a median 18% off, and lie between 0.7 and 1.6 times the measured ones, which are themselves unsure by 10 to 20%.", "The former's intensities of over 10 km/mol changed by a median of under 1% (at most 87%).", "The former's intensities of over 10 km/mol changed by a median 3% (at most 25%).", "Wavenumbers are unscaled, and are for this one structure at rest, with its periodic images moving in phase. Overtones, Fermi resonances, line widths, temperature, other conformers and sites, and coupling to groups that are held are all left out."], "before_the_step": {"moving_atoms": "Si₄H₄O₄", "modes_given": "12 of 36", "bands": [{"assignment": "O–H stretch of weakly hydrogen-bonded OH on Si", "at": "O105 O106", "modes": 2, "harmonic_per_cm": {"r²SCAN+rVV10": 3773, "rev-vdW-DF2": 3623, "PBEsol": 3589}, "with_anharmonicity_per_cm": 3582, "harmonic_with_D_per_cm": 2748, "bond_Å": {"r²SCAN+rVV10": 0.964, "rev-vdW-DF2": 0.976, "PBEsol": 0.979}, "force_constant_eV_per_Å2": 48.9, "hydrogen_bond": "2.55 Å from H to O"}, {"assignment": "O–H stretch of weakly hydrogen-bonded OH on Si", "at": "O98 O100", "modes": 2, "harmonic_per_cm": {"r²SCAN+rVV10": 3697, "rev-vdW-DF2": 3539, "PBEsol": 3492}, "with_anharmonicity_per_cm": 3499, "harmonic_with_D_per_cm": 2693, "bond_Å": {"r²SCAN+rVV10": 0.968, "rev-vdW-DF2": 0.981, "PBEsol": 0.985}, "force_constant_eV_per_Å2": 47.1, "hydrogen_bond": "2.30 Å from H to O"}, {"assignment": "bend of OH on Si", "at": "O98 O100", "share_percent": 60, "mixed_with": "Si–O stretch of OH on Si (22%); motion of the slab's own bonds (18%)", "modes": 2, "harmonic_per_cm": {"r²SCAN+rVV10": 984, "rev-vdW-DF2": 976, "PBEsol": 991}}, {"assignment": "Si–O stretch of OH on Si", "at": "O98 O100 O105 O106", "share_percent": 54, "mixed_with": "bend of OH on Si (26%); motion of the slab's own bonds (19%)", "modes": 6, "harmonic_per_cm": {"r²SCAN+rVV10": 916, "rev-vdW-DF2": 894, "PBEsol": 906}, "range_per_cm": [890, 956], "by_field_per_cm": {"normal": 921, "in_plane": 913}, "harmonic_with_D_per_cm": 879, "bond_Å": {"r²SCAN+rVV10": 1.63, "rev-vdW-DF2": 1.645, "PBEsol": 1.641}, "force_constant_eV_per_Å2": 26.3}], "strongest_left_out_for_their_coupling": ["torsion of OH on Si"], "agreement": "rev-vdW-DF2's wavenumbers lie a mean 2.9% below r²SCAN+rVV10's, and it agrees on the order of 2 of 2 pairs of bands 20 to 200 cm⁻¹ apart. PBEsol's wavenumbers lie a mean 2.7% below r²SCAN+rVV10's, and it agrees on the order of 2 of 2 pairs of bands 20 to 200 cm⁻¹ apart.", "positions_Å": "Si74 1.21 10.66 11.13; Si76 -2.52 13.84 11.13; Si81 4.99 12.28 11.49; Si82 1.27 15.45 11.49; O98 1.45 11.35 12.60; O100 -2.28 14.52 12.60; H102 2.36 11.31 12.93; H104 -1.37 14.48 12.93; O105 4.64 11.54 12.91; O106 0.92 14.72 12.91; H109 5.03 10.68 13.07; H110 1.30 13.85 13.07"}, "after_the_step": {"moving_atoms": "HfSi₄C₉H₂₀N₂O₄", "modes_given": "76 of 120", "bands": [{"assignment": "O–H stretch of weakly hydrogen-bonded OH on Si", "at": "O105", "modes": 1, "harmonic_per_cm": {"r²SCAN+rVV10": 3718, "rev-vdW-DF2": 3572, "PBEsol": 3555}, "with_anharmonicity_per_cm": 3519, "harmonic_with_D_per_cm": 2708, "normal_intensity_km_per_mol": {"r²SCAN+rVV10": 0.2, "rev-vdW-DF2": 0.0, "PBEsol": 0.1}, "bond_Å": {"r²SCAN+rVV10": 0.967, "rev-vdW-DF2": 0.978, "PBEsol": 0.98}, "force_constant_eV_per_Å2": 47.8, "hydrogen_bond": "2.32 Å from H to O"}, {"assignment": "O–H stretch of hydrogen-bonded OH on Si", "at": "O100", "modes": 1, "harmonic_per_cm": {"r²SCAN+rVV10": 3538, "rev-vdW-DF2": 3344, "PBEsol": 3121}, "with_anharmonicity_per_cm": 3316, "harmonic_with_D_per_cm": 2578, "bond_Å": {"r²SCAN+rVV10": 0.976, "rev-vdW-DF2": 0.991, "PBEsol": 1.005}, "force_constant_eV_per_Å2": 43.5, "hydrogen_bond": "2.04 Å from H to O"}, {"assignment": "C–H stretch of CH on two C and Hf", "at": "C114 C115 C116 C117 C118", "modes": 5, "harmonic_per_cm": {"r²SCAN+rVV10": 3226, "rev-vdW-DF2": 3145, "PBEsol": 3146}, "range_per_cm": [3202, 3233], "by_field_per_cm": {"normal": 3230, "in_plane": 3225}, "with_anharmonicity_per_cm": 3102, "harmonic_with_D_per_cm": 2396, "normal_intensity_km_per_mol": {"r²SCAN+rVV10": 5.1, "rev-vdW-DF2": 4.7, "PBEsol": 9.0}, "in_plane_intensity_km_per_mol": {"PBEsol": 21}, "bond_Å": {"r²SCAN+rVV10": 1.081, "rev-vdW-DF2": 1.089, "PBEsol": 1.092}, "force_constant_eV_per_Å2": 33.6}, {"assignment": "antisymmetric C–H stretch of CH₃ on N", "at": "C133 C135 C142", "modes": 3, "harmonic_per_cm": {"r²SCAN+rVV10": 3099, "rev-vdW-DF2": 3018, "PBEsol": 3026}, "range_per_cm": [3086, 3109], "by_field_per_cm": {"normal": 3108, "in_plane": 3097}, "with_anharmonicity_per_cm": 2967, "harmonic_with_D_per_cm": 2292, "normal_intensity_km_per_mol": {"r²SCAN+rVV10": 5.0, "rev-vdW-DF2": 4.8, "PBEsol": 5.0}, "in_plane_intensity_km_per_mol": {"PBEsol": 32}, "bond_Å": {"r²SCAN+rVV10": 1.092, "rev-vdW-DF2": 1.101, "PBEsol": 1.103}, "force_constant_eV_per_Å2": 29.9}, {"assignment": "antisymmetric C–H stretch of CH₃ on N", "at": "C133 C135 C142 C144", "modes": 5, "harmonic_per_cm": {"r²SCAN+rVV10": 3005, "rev-vdW-DF2": 2922, "PBEsol": 2942}, "range_per_cm": [2991, 3038], "by_field_per_cm": {"normal": 2995, "in_plane": 3008}, "with_anharmonicity_per_cm": 2873, "harmonic_with_D_per_cm": 2225, "normal_intensity_km_per_mol": {"r²SCAN+rVV10": 48, "rev-vdW-DF2": 42, "PBEsol": 30}, "in_plane_intensity_km_per_mol": {"PBEsol": 130}, "bond_Å": {"r²SCAN+rVV10": 1.1, "rev-vdW-DF2": 1.108, "PBEsol": 1.11}, "force_constant_eV_per_Å2": 27.9}, {"assignment": "symmetric C–H stretch of CH₃ on N", "at": "C133 C135 C142 C144", "modes": 4, "harmonic_per_cm": {"r²SCAN+rVV10": 2950, "rev-vdW-DF2": 2871, "PBEsol": 2887}, "range_per_cm": [2945, 2952], "with_anharmonicity_per_cm": 2819, "harmonic_with_D_per_cm": 2120, "normal_intensity_km_per_mol": {"r²SCAN+rVV10": 41, "rev-vdW-DF2": 45, "PBEsol": 40}, "in_plane_intensity_km_per_mol": {"PBEsol": 210}, "bond_Å": {"r²SCAN+rVV10": 1.1, "rev-vdW-DF2": 1.109, "PBEsol": 1.11}, "force_constant_eV_per_Å2": 27.8}, {"assignment": "O–H stretch of hydrogen-bonded OH on Si", "at": "O106", "modes": 1, "harmonic_per_cm": {"r²SCAN+rVV10": 2596, "rev-vdW-DF2": 2405, "PBEsol": 1559}, "harmonic_with_D_per_cm": 1914, "bond_Å": {"r²SCAN+rVV10": 1.023, "rev-vdW-DF2": 1.041, "PBEsol": 1.117}, "force_constant_eV_per_Å2": 25.3, "hydrogen_bond": "1.65 Å from H to N"}, {"assignment": "antisymmetric deformation of CH₃ on N", "at": "C133 C135 C142 C144", "modes": 8, "harmonic_per_cm": {"r²SCAN+rVV10": 1482, "rev-vdW-DF2": 1438, "PBEsol": 1415}, "range_per_cm": [1440, 1517], "harmonic_with_D_per_cm": 1064, "normal_intensity_km_per_mol": {"r²SCAN+rVV10": 19, "rev-vdW-DF2": 17, "PBEsol": 44}, "in_plane_intensity_km_per_mol": {"PBEsol": 93}}, {"assignment": "bend of CH on two C and Hf", "at": "C114 C115 C116 C117 C118", "share_percent": 48, "mixed_with": "C–C stretch of CH on two C and Hf (30%)", "modes": 2, "harmonic_per_cm": {"r²SCAN+rVV10": 1466, "rev-vdW-DF2": 1427, "PBEsol": 1428}, "range_per_cm": [1462, 1469], "normal_intensity_km_per_mol": {"r²SCAN+rVV10": 2.2, "rev-vdW-DF2": 3.1, "PBEsol": 2.1}, "in_plane_intensity_km_per_mol": {"PBEsol": 5.0}}, {"assignment": "umbrella of CH₃ on N", "at": "C133 C135 C142 C144", "modes": 4, "harmonic_per_cm": {"r²SCAN+rVV10": 1444, "rev-vdW-DF2": 1404, "PBEsol": 1382}, "range_per_cm": [1426, 1459], "harmonic_with_D_per_cm": 1078, "normal_intensity_km_per_mol": {"r²SCAN+rVV10": 0.3, "rev-vdW-DF2": 0.4, "PBEsol": 10}, "in_plane_intensity_km_per_mol": {"PBEsol": 12}}, {"assignment": "C–C stretch of CH on two C and Hf", "at": "C115 C116 C117 C118", "share_percent": 71, "modes": 2, "harmonic_per_cm": {"r²SCAN+rVV10": 1394, "rev-vdW-DF2": 1364, "PBEsol": 1379}, "range_per_cm": [1389, 1395], "harmonic_with_D_per_cm": 1365, "normal_intensity_km_per_mol": {"r²SCAN+rVV10": 0.0, "rev-vdW-DF2": 0.0, "PBEsol": 0.2}, "in_plane_intensity_km_per_mol": {"PBEsol": 1.9}, "bond_Å": {"r²SCAN+rVV10": 1.416, "rev-vdW-DF2": 1.421, "PBEsol": 1.419}, "force_constant_eV_per_Å2": 29.0}, {"assignment": "bend of CH on two C and Hf", "at": "C114 C115 C116 C117 C118", "modes": 1, "harmonic_per_cm": {"r²SCAN+rVV10": 1288, "rev-vdW-DF2": 1252, "PBEsol": 1234}, "harmonic_with_D_per_cm": 1009, "normal_intensity_km_per_mol": {"r²SCAN+rVV10": 0.2, "rev-vdW-DF2": 0.0, "PBEsol": 0.0}, "in_plane_intensity_km_per_mol": {"PBEsol": 0.1}}, {"assignment": "rock of CH₃ on N", "at": "C133 C135 C142 C144", "share_percent": 63, "mixed_with": "antisymmetric deformation of CH₃ on N (15%)", "modes": 2, "harmonic_per_cm": {"r²SCAN+rVV10": 1279, "rev-vdW-DF2": 1238, "PBEsol": 1232}, "range_per_cm": [1259, 1289], "normal_intensity_km_per_mol": {"r²SCAN+rVV10": 2.1, "rev-vdW-DF2": 3.0, "PBEsol": 39}, "in_plane_intensity_km_per_mol": {"PBEsol": 44}}, {"assignment": "antisymmetric N–C stretch of CH₃ on N", "at": "C142 C144", "share_percent": 68, "mixed_with": "rock of CH₃ on N (18%)", "modes": 1, "harmonic_per_cm": {"r²SCAN+rVV10": 1177, "rev-vdW-DF2": 1149, "PBEsol": 1171}, "bond_Å": {"r²SCAN+rVV10": 1.449, "rev-vdW-DF2": 1.454, "PBEsol": 1.445}, "force_constant_eV_per_Å2": 20.3}, {"assignment": "rock of CH₃ on N", "at": "C133 C135 C142 C144", "share_percent": 60, "mixed_with": "C–C stretch of CH on two C and Hf (21%)", "modes": 3, "harmonic_per_cm": {"r²SCAN+rVV10": 1159, "rev-vdW-DF2": 1127, "PBEsol": 1092}, "range_per_cm": [1147, 1160], "harmonic_with_D_per_cm": 943}, {"assignment": "antisymmetric N–C stretch of CH₃ on N", "at": "C133 C135", "share_percent": 46, "mixed_with": "rock of CH₃ on N (26%)", "modes": 1, "harmonic_per_cm": {"r²SCAN+rVV10": 1132, "rev-vdW-DF2": 1108, "PBEsol": 1130}, "bond_Å": {"r²SCAN+rVV10": 1.462, "rev-vdW-DF2": 1.467, "PBEsol": 1.463}, "force_constant_eV_per_Å2": 19.1}, {"assignment": "bend of CH on two C and Hf", "at": "C114 C115 C116 C117 C118", "share_percent": 49, "mixed_with": "rock of CH₃ on N (32%)", "modes": 2, "harmonic_per_cm": {"r²SCAN+rVV10": 1086, "rev-vdW-DF2": 1055, "PBEsol": 1042}, "range_per_cm": [1084, 1098], "normal_intensity_km_per_mol": {"r²SCAN+rVV10": 1.8, "rev-vdW-DF2": 1.2, "PBEsol": 7.0}}, {"assignment": "rock of CH₃ on N", "at": "C133 C135 C142 C144", "share_percent": 64, "modes": 4, "harmonic_per_cm": {"r²SCAN+rVV10": 1082, "rev-vdW-DF2": 1050, "PBEsol": 1038}, "range_per_cm": [1071, 1105], "harmonic_with_D_per_cm": 828}, {"assignment": "Si–O stretch of O on Hf and Si", "at": "O98", "share_percent": 74, "mixed_with": "Hf–O stretch of O on Hf and Si (17%)", "modes": 1, "harmonic_per_cm": {"r²SCAN+rVV10": 1057, "rev-vdW-DF2": 1023, "PBEsol": 1018}, "harmonic_with_D_per_cm": 1056, "bond_Å": {"r²SCAN+rVV10": 1.598, "rev-vdW-DF2": 1.611, "PBEsol": 1.612}, "force_constant_eV_per_Å2": 27.9}, {"assignment": "bend of CH on two C and Hf", "at": "C114 C115 C116 C117 C118", "share_percent": 59, "mixed_with": "C–C stretch of CH on two C and Hf (34%)", "modes": 2, "harmonic_per_cm": {"r²SCAN+rVV10": 1034, "rev-vdW-DF2": 1009, "PBEsol": 1007}, "range_per_cm": [1030, 1047], "harmonic_with_D_per_cm": 787, "normal_intensity_km_per_mol": {"r²SCAN+rVV10": 1.1, "rev-vdW-DF2": 0.3, "PBEsol": 16}}, {"assignment": "bend of OH on Si", "at": "O100", "modes": 1, "harmonic_per_cm": {"r²SCAN+rVV10": 1032, "rev-vdW-DF2": 1035, "PBEsol": 1095}, "harmonic_with_D_per_cm": 786, "normal_intensity_km_per_mol": {"r²SCAN+rVV10": 1.5, "rev-vdW-DF2": 2.3, "PBEsol": 46}}, {"assignment": "torsion of OH on Si", "at": "O106", "share_percent": 67, "modes": 1, "harmonic_per_cm": {"r²SCAN+rVV10": 1021, "rev-vdW-DF2": 1006}, "harmonic_with_D_per_cm": 728, "normal_intensity_km_per_mol": {"r²SCAN+rVV10": 1.4, "rev-vdW-DF2": 1.8}}, {"assignment": "bend of OH on Si", "at": "O105", "share_percent": 53, "mixed_with": "Si–O stretch of OH on Si (25%); motion of the slab's own bonds (18%)", "modes": 1, "harmonic_per_cm": {"r²SCAN+rVV10": 986, "rev-vdW-DF2": 977, "PBEsol": 978}, "normal_intensity_km_per_mol": {"r²SCAN+rVV10": 1.7, "rev-vdW-DF2": 3.6, "PBEsol": 3.1}}, {"assignment": "Si–O stretch of OH on Si", "at": "O106", "share_percent": 76, "modes": 1, "harmonic_per_cm": {"r²SCAN+rVV10": 976, "rev-vdW-DF2": 947, "PBEsol": 981}, "harmonic_with_D_per_cm": 966, "bond_Å": {"r²SCAN+rVV10": 1.609, "rev-vdW-DF2": 1.623, "PBEsol": 1.612}, "force_constant_eV_per_Å2": 27.8}, {"assignment": "symmetric N–C stretch of CH₃ on N", "at": "C133 C135 C144", "share_percent": 76, "modes": 2, "harmonic_per_cm": {"r²SCAN+rVV10": 947, "rev-vdW-DF2": 921, "PBEsol": 938}, "range_per_cm": [938, 963], "by_field_per_cm": {"normal": 938, "in_plane": 948}, "harmonic_with_D_per_cm": 834, "bond_Å": {"r²SCAN+rVV10": 1.458, "rev-vdW-DF2": 1.463, "PBEsol": 1.457}, "force_constant_eV_per_Å2": 19.3}, {"assignment": "Si–O stretch of OH on Si", "at": "O100 O105", "share_percent": 53, "mixed_with": "bend of CH on two C and Hf (23%)", "modes": 2, "harmonic_per_cm": {"r²SCAN+rVV10": 910, "rev-vdW-DF2": 882, "PBEsol": 897}, "range_per_cm": [906, 920], "by_field_per_cm": {"normal": 920, "in_plane": 907}, "bond_Å": {"r²SCAN+rVV10": 1.63, "rev-vdW-DF2": 1.643, "PBEsol": 1.639}, "force_constant_eV_per_Å2": 25.9}, {"assignment": "bend of CH on two C and Hf", "at": "C114 C115 C116 C117 C118", "share_percent": 60, "mixed_with": "Si–O stretch of OH on Si (25%)", "modes": 2, "harmonic_per_cm": {"r²SCAN+rVV10": 909, "rev-vdW-DF2": 881, "PBEsol": 882}, "range_per_cm": [907, 911]}, {"assignment": "skeletal bend at CH on two C and Hf", "at": "C114 C115 C116 C117", "share_percent": 52, "mixed_with": "bend of CH on two C and Hf (22%); skeletal bend at Hf on five C, two N and O (21%)", "modes": 2, "harmonic_per_cm": {"r²SCAN+rVV10": 861, "rev-vdW-DF2": 836, "PBEsol": 831}, "normal_intensity_km_per_mol": {"r²SCAN+rVV10": 0.6, "rev-vdW-DF2": 0.2, "PBEsol": 0.5}}, {"assignment": "bend of CH on two C and Hf", "at": "C114 C115 C116 C117 C118", "modes": 3, "harmonic_per_cm": {"r²SCAN+rVV10": 818, "rev-vdW-DF2": 792, "PBEsol": 792}, "range_per_cm": [807, 827], "harmonic_with_D_per_cm": 635}, {"assignment": "skeletal bend at CH on two C and Hf", "at": "C114 C115 C116 C117", "share_percent": 79, "modes": 2, "harmonic_per_cm": {"r²SCAN+rVV10": 630, "rev-vdW-DF2": 607, "PBEsol": 612}, "harmonic_with_D_per_cm": 551, "normal_intensity_km_per_mol": {"r²SCAN+rVV10": 0.5, "rev-vdW-DF2": 0.3, "PBEsol": 0.3}, "in_plane_intensity_km_per_mol": {"PBEsol": 0.8}}, {"assignment": "Hf–N stretch of N on two C and Hf", "at": "N143", "share_percent": 42, "mixed_with": "rock of CH₃ on N (26%); symmetric N–C stretch of CH₃ on N (17%)", "modes": 1, "harmonic_per_cm": {"r²SCAN+rVV10": 546, "rev-vdW-DF2": 532, "PBEsol": 528}, "harmonic_with_D_per_cm": 484, "normal_intensity_km_per_mol": {"r²SCAN+rVV10": 0.1, "rev-vdW-DF2": 0.2, "PBEsol": 0.6}, "bond_Å": {"r²SCAN+rVV10": 2.011, "rev-vdW-DF2": 2.021, "PBEsol": 2.006}, "force_constant_eV_per_Å2": 19.5}, {"assignment": "Hf–N stretch of N on two C and Hf", "at": "N134", "share_percent": 38, "mixed_with": "skeletal bend at N on two C and Hf (32%)", "modes": 1, "harmonic_per_cm": {"r²SCAN+rVV10": 498, "rev-vdW-DF2": 479, "PBEsol": 462}, "harmonic_with_D_per_cm": 438, "normal_intensity_km_per_mol": {"r²SCAN+rVV10": 0.4, "rev-vdW-DF2": 0.2, "PBEsol": 0.3}, "bond_Å": {"r²SCAN+rVV10": 2.104, "rev-vdW-DF2": 2.122, "PBEsol": 2.143}, "force_constant_eV_per_Å2": 12.1}, {"assignment": "torsion of CH₃ on N", "at": "C144", "share_percent": 48, "coupling_percent": 8, "modes": 3, "harmonic_per_cm": {"r²SCAN+rVV10": 327, "rev-vdW-DF2": 313, "PBEsol": 308}, "range_per_cm": [303, 350], "by_field_per_cm": {"normal": 336, "in_plane": 315}}], "strongest_left_out_for_their_coupling": ["skeletal bend at N on two C and Hf", "torsion of OH on Si"], "agreement": "PBEsol's wavenumbers lie a mean 4.1% below r²SCAN+rVV10's, and it agrees on the order of 103 of 108 pairs of bands 20 to 200 cm⁻¹ apart."}, "difference_spectrum": {"about": "r²SCAN+rVV10's harmonic spectrum of the moving groups alone, after the step less before, for a field along the normal, with Gaussian lines 20 cm⁻¹ wide at half height. These are its largest peaks above 1000 cm⁻¹ that come from the bands given, each as the km/mol of one line of the same height. A band that only shifts makes a loss beside a gain, though one of the two can be too low or too weak to be listed. Gases aren't included. Nor are any groups that were held, whose intensities can change by as much or more, as an adsorbate screens or turns them.", "peaks": [{"per_cm": 3773, "mostly": "O–H stretch of weakly hydrogen-bonded OH on Si"}, {"per_cm": 3697, "mostly": "O–H stretch of weakly hydrogen-bonded OH on Si"}, {"per_cm": 3538, "mostly": "O–H stretch of hydrogen-bonded OH on Si"}, {"per_cm": 3109, "gain": 4.7, "mostly": "antisymmetric C–H stretch of CH₃ on N"}, {"per_cm": 2992, "mostly": "antisymmetric C–H stretch of CH₃ on N"}, {"per_cm": 2951, "gain": 40, "mostly": "symmetric C–H stretch of CH₃ on N"}, {"per_cm": 2596, "mostly": "O–H stretch of hydrogen-bonded OH on Si"}, {"per_cm": 1485, "gain": 8.8, "mostly": "antisymmetric deformation of CH₃ on N"}, {"per_cm": 1185, "mostly": "bend of OH on Si"}, {"per_cm": 1134, "mostly": "antisymmetric N–C stretch of CH₃ on N"}, {"per_cm": 1103, "mostly": "rock of CH₃ on N"}, {"per_cm": 1057, "mostly": "Si–O stretch of O on Hf and Si"}], "held_groups": "By PBEsol's forces in fields of ±0.1 V/Å, and with each bond as a local mode, the held bonds' stretches' summed normal intensity goes from 24 to 14 km/mol for 4 O–H."}, "run_times": ["r²SCAN+rVV10 relaxation in VASP, after a rough warm-up in PBEsol, 2 runs (112 to 140 atoms): 509 to 4,041 s each on 32 vCPUs (AMD EPYC, Intel Xeon).", "r²SCAN+rVV10 force constants and dipole derivatives by finite differences in VASP, after a rough warm-up in PBEsol, 16 runs (112 to 140 atoms): 931 to 9,704 s each on 32 vCPUs (AMD EPYC, Intel Xeon).", "rev-vdW-DF2 relaxation in VASP, after a rough warm-up in PBEsol, 2 runs (112 to 140 atoms): 1,349 to 4,166 s each on 16 vCPUs (AMD EPYC).", "rev-vdW-DF2 force constants and dipole derivatives by finite differences in VASP, after a rough warm-up in PBEsol, 10 runs (112 to 140 atoms): 891 to 11,380 s each on 16 vCPUs (AMD EPYC, Intel Xeon).", "PBEsol relaxation in VASP, after a rough warm-up in PBEsol, 2 runs (112 to 140 atoms): 649 to 2,121 s each on 16 vCPUs (AMD EPYC).", "PBEsol force constants and dipole derivatives by finite differences in VASP, after a rough warm-up in PBEsol, 10 runs (112 to 140 atoms): 567 to 5,750 s each on 16 vCPUs (AMD EPYC).", "PBEsol Born charges by perturbation theory in VASP, after a rough warm-up in PBEsol, 2 runs (112 to 140 atoms): 2,656 to 4,754 s each on 16 vCPUs (AMD EPYC, Intel Xeon).", "PBEsol forces in two fields along the normal in VASP, after a rough warm-up in PBEsol, 2 runs (112 to 140 atoms): 276 to 495 s each on 16 vCPUs (AMD EPYC)."]}